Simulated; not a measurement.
{"formula": "Ce3MgAlS7", "space_group": "P6_3", "property": "electric field gradients and quadrupole couplings", "method": {"name": "r²SCAN", "program": "dft", "known_error": "In our tests on 74 crystals, none a known magnet or with a U, 83 quadrupole couplings lay typically 10% from the measured ones, but small ones can be far off, and in four salts with nearly degenerate d orbitals Fe's Mössbauer splittings were mostly 1.6 to 3 times too large."}, "notes": ["The gradients are for atoms at rest. Vzz is the tensor's principal value of largest size. A coupling is the size of eQVzz/h, for the isotope's tabulated quadrupole moment Q (Stone, IAEA, INDC(NDS)-0833, 2021). A site's number counts its element's sites in the structure's order.", "Spin–orbit coupling is left out, which can move the gradients at and beside Ce. In our tests it moved some heavy elements' by next to nothing, and Bi's in Bi₂Se₃ by over half.", "The gradients are those of the magnetic state, whose order, uneven filling of the orbitals or slight distortion can give a site a gradient or an asymmetry that the structure's symmetry forbids. Where it makes a site's atoms differ, the largest is given. An NQR line leaves out the hyperfine field of that order, which would split it.", "The remaining notes are on the crystal's structure and ground state.", "r²SCAN leaves the 4f electron of trivalent Ce at the Fermi level, which can make an insulator a metal. A partly filled 4f shell has several states in r²SCAN, and a calculation can end in one that is up to 0.1 eV per atom above the lowest.", "r²SCAN can choose the wrong magnetic order, or give one to a crystal that really has none."], "caution": "Some of these results are doubtful; see the notes after them.", "structure": {"cell": {"a": 10.133, "c": 6.116}, "sites": [["Ce", "6c", 0.1421, 0.3767, 0], ["Mg", "2a", 0, 0, 0.2965], ["Al", "2b", "1/3", "2/3", 0.42], ["S", "2b", "1/3", "2/3", 0.7839], ["S", "6c", 0.0918, 0.2361, 0.5537], ["S", "6c", 0.1008, 0.5809, 0.2723]], "relaxed_in": "r²SCAN", "starting_structure": "a calculated one from the Materials Project"}, "values": {"sites": {"Ce": {"Vzz_1e21_V_per_m2": null}, "Mg": {"Vzz_1e21_V_per_m2": -0.084, "asymmetry": 0.0, "isotope": "25Mg", "quadrupole_coupling_size_MHz": 0.406, "highest_NQR_line_MHz": 0.122}, "Al": {"Vzz_1e21_V_per_m2": -0.34, "asymmetry": 0.0, "Vzz_axis": "along c (towards a neighbouring S)", "isotope": "27Al", "quadrupole_coupling_size_MHz": 1.2, "highest_NQR_line_MHz": 0.359}, "S1": {"Vzz_1e21_V_per_m2": 4.1, "asymmetry": 0.0, "isotope": "33S", "quadrupole_coupling_size_MHz": 6.89, "highest_NQR_line_MHz": 3.44}, "S2": {"Vzz_1e21_V_per_m2": 1.73, "asymmetry": 0.37, "isotope": "33S", "quadrupole_coupling_size_MHz": 2.91, "highest_NQR_line_MHz": 1.49}, "S3": {"Vzz_1e21_V_per_m2": 3.65, "asymmetry": 0.05, "isotope": "33S", "quadrupole_coupling_size_MHz": 6.13, "highest_NQR_line_MHz": 3.07}}}, "ground_state": {"method": "r²SCAN", "program": "dft", "energy_above_hull_meV_per_atom": 0, "magnetic_order": "ferromagnetic", "kind_of_order_is_decided_in_this_method": false}, "notes_on_the_results": {"notes": ["In 10²¹ V/m², Vzz comes out as −8.54 (asymmetry 0.92) at Ce. That isn't given as a value, since the f shell may be partly filled, and this calculation can't be relied on for which of its orbitals are filled.", "By Löwdin's projections, Al's p orbital along the axis of Vzz holds 0.57 electrons, and the two across it 0.55 each on average. These counts move charge from anions to cations, so they compare only between sites with like neighbours, and to about 0.03 electron. In our tests an imbalance of under 0.2 electron followed the gradient poorly.", "Where the asymmetry is near 1, Vzz's sign and axis say little.", "The remaining notes are on the crystal's structure and ground state.", "The magnetic order is undecided, since the runs disagree on how the lowest states rank.", "Beside the open 4f shell of trivalent Ce, the gap in r²SCAN usually opens at the 4f levels, and one of this size was typically a third of HSE06's in our tests."]}, "run_times": {"this_property": ["r²SCAN single point with electric field gradients (24 atoms, 96 k-points, spin-polarised): 9.6 min on 16 vCPUs (AMD EPYC).", "r²SCAN single point (24 atoms, 96 k-points, spin-polarised): 12 min on 16 vCPUs (AMD EPYC).", "Together these used 5.7 vCPU-hours."]}}